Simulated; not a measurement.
{"formula": "K2AgPuCl8", "space_group": "P-1", "property": "orbital make-up of the electronic states", "method": {"name": "r²SCAN+U (U = 1 eV on Pu), with Löwdin's projections of the states", "program": "dft", "known_error": "We haven't tested it with a U on an f shell, and without a U another choice of orbitals often changes a share by 10 to 60% of itself, and typically moves a centre by 0.1 eV, or by 0.3 for an early metal's d and 0.7 for a metal's p."}, "notes": ["The DFT code projects the states on free atoms' orbitals, made orthogonal by Löwdin's method, and our own script averages over energy, so counts and shares are approximate.", "A shell's centre is the mean energy of the middle 80% of its filled states, over all its element's atoms, and its marks are the means around their 10% and 90% points. Its count includes its share of the bonds, so a formally empty shell has one too.", "Energies are from the valence-band top, and states are counted down to −12 eV, or −17 for K 3p, Pu 6d and Cl 3p. A shell may have gaps between its marks, so its centre is a mean and needn't be a level. Weight in a distant band can pull a mark far out, and the centre too.", "The U lowers the filled states of the shell that it acts on and raises the empty ones, so these figures depend on its size.", "In reality the 5f states of Pu are much changed by spin–orbit coupling and by correlation, which are left out, so their figures are only a rough guide.", "The shares of the highest filled and the lowest empty state are means over any states that are degenerate with them. Those within 0.3 eV can differ, since a flatter band nearby can outweigh that state.", "The rest of the states lies in shells that aren't named, such as most elements' outer s, or in no orbital, as between the atoms. Most metals' empty p shells aren't projected on, so their neighbours' counts and shares take in part of that weight.", "The d shell of Pu is wide enough to take in part of the neighbours' states, so its weight in the filled states can be too high.", "The remaining notes are on the crystal's structure and ground state.", "r²SCAN+U can choose the wrong magnetic order, or give one to a crystal that really has none."], "caution": "The crystal's structure or ground state is in some doubt; see the notes after the results.", "structure": {"cell": {"a": 6.213, "b": 6.793, "c": 9.053, "alpha": 85.48, "beta": 89.25, "gamma": 83.52}, "sites": [["K", "2i", 0.3908, 0.5143, 0.751], ["Ag", "1a", 0, 0, 0], ["Pu", "1b", 0, 0, 0.5], ["Cl", "2i", 0.1137, 0.3025, 0.3404], ["Cl", "2i", 0.1736, 0.0944, 0.7533], ["Cl", "2i", 0.2625, 0.7158, 0.034], ["Cl", "2i", 0.3588, 0.7836, 0.4564]], "relaxed_in": "r²SCAN+U (U = 1 eV on Pu)", "starting_structure": "a calculated one from the Alexandria database"}, "values": {"filled_shells": {"K 3p": {"electrons_per_atom": 6.0, "centre_eV": -11.83, "lower_mark_eV": -11.9, "upper_mark_eV": -11.8}, "Ag 4d": {"electrons_per_atom": 9.5, "centre_eV": -3.21, "lower_mark_eV": -4.4, "upper_mark_eV": -1.4}, "Pu 6d": {"electrons_per_atom": 2.2, "centre_eV": null, "lower_mark_eV": null, "upper_mark_eV": -2.0}, "Pu 5f": {"electrons_per_atom": 4.8, "centre_eV": -2.15, "lower_mark_eV": -2.8, "upper_mark_eV": -0.9}, "Cl 3p": {"electrons_per_atom": 5.4, "centre_eV": -1.84, "lower_mark_eV": -3.4, "upper_mark_eV": -0.8}}, "shares_within_0.3_eV_of_the_valence_band_top_percent": {"Cl 3p": 66, "Ag 4d": 27, "Pu 5f": 2, "Pu 6d": 1, "the rest": 5}, "shares_within_0.3_eV_of_the_conduction_band_bottom_percent": {"Cl 3p": 54, "Ag 4d": 32, "Pu 5f": 8, "Pu 6d": 1, "the rest": 5}, "shares_of_the_highest_filled_state_percent": {"Cl 3p": 66, "Ag 4d": 27, "Pu 5f": 2, "the rest": 4}, "shares_of_the_lowest_empty_state_percent": {"Cl 3p": 56, "Ag 4d": 35, "Pu 6d": 3, "the rest": 7}}, "ground_state": {"method": "r²SCAN+U", "program": "dft", "energy_above_hull_meV_per_atom": 53, "magnetic_order": "antiferromagnetic"}, "notes_on_the_results": {"notes": ["Part of Pu 6d lies far down, among the s bands, which pull its lower mark down to −14.4 eV, and can pull its centre too, which comes out at −5.35 eV, so neither is given as a value.", "The highest energy at which K 3p holds most of the states is −11.71 eV, and the next band begins 6.70 eV above that.", "The remaining notes are on the crystal's structure and ground state.", "The crystal's relaxation began in space group P2/m with 12 atoms in the primitive cell, and didn't keep that symmetry.", "The ground state's moments on plutonium are the spins alone, without the orbital moments that spin–orbit coupling brings. The real moments on plutonium, and their order, may be quite different, or they may vanish.", "The electrons with a U may settle in several states, and this is the lowest that a search found in this cell. An order of f orbitals can distort a crystal far more here than it really does.", "The crystal has moments on Ag, which has no U, and in our tests on such compounds the gap in r²SCAN+U was typically a third of HSE06's."]}, "run_times": {"this_property": ["r²SCAN+U single point with density of states (24 atoms, 60 k-points, 270-point k-mesh for the density of states, spin-polarised): 1.9 min on 16 vCPUs (AMD EPYC)."]}}